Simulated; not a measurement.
{"formula": "WSe2", "space_group": "P6_3/mmc", "property": "a dopant's or impurity's charge states, levels and formation energy", "of": {"defect": "Mg on W's site"}, "series": ["Guests on W's site in WSe2 (P6_3/mmc)", "Mg on W's site in different crystals"], "results": {"r²SCAN+rVV10": {"method": {"name": "r²SCAN+rVV10 supercell at one k-point, searched from several starting structures in PBEsol, corrected for its size, and set against HSE06's band edges, with the energies of the states that are stable or nearly so from a larger supercell of 114 atoms at four k-points", "program": "VASP 6.6.1 for the supercells and the alignment of the band edges, and our DFT code for the host's permittivities, gap in HSE06 and competing phases, with our own scripts for the search, the relaxations and the size correction", "known_error": "As it's run here, against 16 measured levels of s and p elements on a site (12 in Si or Ge), this method was 0.09 eV off on average, or 7% of the gap (34% at worst), where guessing mid-gap is 31% off. That passed our mark. It gave no value for 2 more. The tests of the method as it's run here weren't blind: the calculation, and our rules for which values count, were refined after results on those cases had been seen, though nothing was fitted to them. Formation energies were checked only for 8 interstitial 3d metals in Si, and were 0.43 eV (16%) from measured ones on average, and mostly too low.", "formation_energies": "They are VASP's, all raised by 0.04 eV, which is our DFT code's difference from it on single points at a charge of −1, each with its own elements. That is because VASP's PAW files here are lighter."}, "values": {"host_band_gap_in_HSE06_eV": 1.5, "stable_charges": [0, -1, -2], "further_charges_may_be_stable": true, "transition_levels": [{"charges": "0/-1", "above_valence_band_eV": 0.36, "below_conduction_band_eV": 1.14}, {"charges": "-1/-2", "above_valence_band_eV": 0.98, "below_conduction_band_eV": 0.52}], "formation_energy_with_fermi_level_at_valence_band_top_eV": {"+2": 4.21, "+1": 3.71, "0": 3.56, "-1": 3.92, "-2": 4.9}, "formation_energy_with_fermi_level_in_mid_gap_eV": 3.17, "growth_for_these_energies": {"favours_the_defect": "most", "chemical_potentials_from_elements_at_0_K_eV": {"Mg": -2.88, "W": -1.7}, "in_equilibrium_with": ["solid MgSe₂ from the Materials Project"]}, "capture_of_a_carrier": {"charge_before": -2, "captures": "hole", "zero_phonon_line_eV": 0.98, "relaxation_energy_eV": 0.04, "mean_phonon_energy_meV": null, "huang_rhys_factor": null, "classical_barrier_to_nonradiative_capture_eV": null, "emission_peak_if_radiative_eV": 0.93, "emission_width_at_300_K_eV": 0.11}}, "bader_charges": {"method": "Bader's partition of r²SCAN+rVV10's density in our DFT code, on VASP's structures and spins, in units of e. They are usually much smaller than formal charges.", "by_the_cell's_charge": {"0": {"guest": 1.67, "atom_that_it_replaces": 1.18, "nearest_neighbours": [{"element": "Se", "count": 6, "mean_charge": -0.74, "in_the_perfect_crystal": -0.59}]}, "−1": {"guest": 1.67, "atom_that_it_replaces": 1.18, "nearest_neighbours": [{"element": "Se", "count": 6, "mean_charge": -0.78, "in_the_perfect_crystal": -0.59}]}, "−2": {"guest": 1.67, "atom_that_it_replaces": 1.18, "nearest_neighbours": [{"element": "Se", "count": 6, "mean_charge": -0.81, "in_the_perfect_crystal": -0.59}]}, "−3": {"guest": 1.67, "atom_that_it_replaces": 1.18, "nearest_neighbours": [{"element": "Se", "count": 6, "mean_charge": -0.84, "in_the_perfect_crystal": -0.59}]}}}, "second_code": {"method": "Our DFT code repeated the stable states in r²SCAN+rVV10 as single points on VASP's structures and spins, with its own PAW files and its own energies of the elements. It then searched each for a lower electronic state, with the spin free and the atoms held. The structures, the band edges, any change in a larger supercell and any hydrogen-like estimate are taken from the first calculation, so those aren't checked.", "levels_above_valence_band": {"(0/−1)": {"VASP_eV": 0.36, "dft_eV": 0.36, "difference_as_percent_of_the_gap": -0.5}, "(−1/−2)": {"VASP_eV": 0.98, "dft_eV": 0.99, "difference_as_percent_of_the_gap": 0.9}}, "formation_energy_from_the_elements_in_mid_gap": {"VASP_eV": 1.96, "dft_eV": 1.99, "difference_as_percent": 1.9}, "search_by_charge": {"0": "It found no state more than 0.05 eV lower.", "−1": "It found no state more than 0.05 eV lower.", "−2": "It found no state more than 0.05 eV lower.", "−3": "It found no state more than 0.05 eV lower."}}, "g0w0": {"method": "Our DFT code ran G₀W₀ from r²SCAN, without spin–orbit coupling, on the host's own cell, with a k-mesh of 5×5×2, and on the defect's closed shells, with the supercell's 54 sites and one k-point. A closed shell's quasiparticle gives the level with the atoms held, and our own code corrects that for the cell's size, taking its charge as a point. It also adds the change that treating the layers as dielectric slabs makes to r²SCAN+rVV10's level in that cell. VASP's energy of the relaxation that follows is added where an electron leaves, and subtracted where one arrives. A level that takes several electrons at once is the mean of its steps. These levels weren't converged in the cell's size or checked against measurements, and a d or f level can depend strongly on the functional from which G₀W₀ starts.", "host's_gap_eV": 1.48, "levels": {"(0/−1)": {"r²SCAN+rVV10's_level_as_percent_of_HSE06's_gap": 24, "G₀W₀'s_level_above_its_valence_band_eV": 0.33, "as_percent_of_its_gap": 22, "steps": [{"from_charge": 0, "to_charge": -1, "G₀W₀'s_level_with_the_atoms_held_eV": 0.51, "r²SCAN+rVV10's_relaxation_energy_eV": 0.06, "change_in_a_larger_supercell_eV": -0.12}]}}}}, "HSE06": {"method": {"name": "HSE06 supercell at one k-point, with the atoms relaxed from where r²SCAN+rVV10 left them after a search in PBEsol, and corrected for its size, with r²SCAN+rVV10's changes of energy in a larger supercell of 114 atoms at four k-points", "program": "Our DFT code, after the semilocal runs in VASP 6.6.1, with our own scripts for the search, the relaxations and the size correction", "known_error": "As it's run here, against 18 measured levels of s and p elements on a site (13 in Si or Ge), this method was 0.08 eV off on average, or 9% of the gap (36% at worst), and mostly too high, where guessing mid-gap is 32% off. That passed our mark. The tests of the method as it's run here weren't blind: the calculation, and our rules for which values count, were refined after results on those cases had been seen, though nothing was fitted to them."}, "values": {"host_band_gap_eV": 1.51, "stable_charges": [0, -1, -2], "further_charges_may_be_stable": true, "transition_levels": [{"charges": "0/-1", "above_valence_band_eV": 0.27, "below_conduction_band_eV": 1.24}, {"charges": "-1/-2", "above_valence_band_eV": 0.95, "below_conduction_band_eV": 0.57}], "capture_of_a_carrier": {"charge_before": -2, "captures": "hole", "zero_phonon_line_eV": 0.95, "relaxation_energy_eV": 0.03, "mean_phonon_energy_meV": null, "huang_rhys_factor": null, "classical_barrier_to_nonradiative_capture_eV": null, "emission_peak_if_radiative_eV": 0.92, "emission_width_at_300_K_eV": 0.09}}}, "DD-RSH-CAM": {"method": {"name": "DD-RSH-CAM supercell at one k-point, with the atoms relaxed from where r²SCAN+rVV10 left them after a search in PBEsol, and corrected for its size, with r²SCAN+rVV10's changes of energy in a larger supercell of 114 atoms at four k-points", "program": "Our DFT code, after the semilocal runs in VASP 6.6.1, with our own scripts for the search, the relaxations and the size correction", "known_error": "As it's run here, against 16 measured levels of s and p elements on a site (13 in Si or Ge), this method was 0.10 eV off on average, or 10% of the gap (42% at worst), and mostly too high, where guessing mid-gap is 31% off. That passed our mark. It gave no value for 2 more. The tests of the method as it's run here weren't blind: the calculation, and our rules for which values count, were refined after results on those cases had been seen, though nothing was fitted to them."}, "values": {"host_band_gap_eV": 1.51, "stable_charges": [0, -1, -2], "further_charges_may_be_stable": true, "transition_levels": [{"charges": "0/-1", "above_valence_band_eV": 0.31, "below_conduction_band_eV": 1.2}, {"charges": "-1/-2", "above_valence_band_eV": 0.96, "below_conduction_band_eV": 0.55}], "capture_of_a_carrier": {"charge_before": -2, "captures": "hole", "zero_phonon_line_eV": 0.96, "relaxation_energy_eV": 0.03, "mean_phonon_energy_meV": null, "huang_rhys_factor": null, "classical_barrier_to_nonradiative_capture_eV": null, "emission_peak_if_radiative_eV": 0.93, "emission_width_at_300_K_eV": 0.09}}}}, "agreement": "The functionals r²SCAN+rVV10, HSE06 and DD-RSH-CAM agree that this defect can turn negative (an acceptor level), and that it is stable at a charge of 0, −1 and −2. A level counts here however deep it is, and needn't dope the crystal. Further charges may be stable in each. Of the levels that can be compared, (0/−1) differs most: r²SCAN+rVV10, HSE06 and DD-RSH-CAM put it 24%, 18% and 21% of the way up their gaps, and differ by 6% of the gap. These results aren't independent: the hybrids start from r²SCAN+rVV10's structures and spins, or from each other's, and try no other charge, and r²SCAN+rVV10 takes HSE06's band edges.", "formation_energy_from_the_elements_in_mid_gap": {"about": "The guest comes from its element at 0 K, and any atom that it replaces returns to its own, so no compound limits their chemical potentials. The Fermi level is in the middle of HSE06's gap, and each method has its own lowest charge there. The elements have r²SCAN's structures and magnetic orders in each method, but for weak moments and moves worth under 0.05 eV, and any change that r²SCAN found in a larger supercell is added in each. Unless it's noted otherwise, the r²SCAN and rev-vdW-DF2 values are VASP's, shifted by our DFT code's difference from it on single points in r²SCAN. The HSE06 value comes from the same code and supercells as its levels, with no dispersion forces. The rev-vdW-DF2 value comes from single points in VASP on r²SCAN's structures and spins, at each charge within 0.5 eV of the lowest in r²SCAN. HSE06's and rev-vdW-DF2's formation energies haven't been checked against measurements. HSE06's value rests on elemental W, and a hybrid is poorly suited to a metal with partly filled d bands.", "r²SCAN+rVV10": {"program": "VASP, shifted towards our DFT code", "charge": -1, "energy_eV": 1.99}, "HSE06": {"program": "our DFT code", "charge": -1, "energy_eV": 2.29, "by_charge_with_fermi_level_at_valence_band_top_eV": {"0": 2.78, "−1": 3.05, "−2": 4.0}}, "rev-vdW-DF2": {"program": "VASP, shifted towards our DFT code", "charge": -1, "energy_eV": 2.06}, "agreement": {"on_the_sign": "they agree", "spread_eV": 0.3, "spread_as_percent_of_the_mean_size": 14}}, "explaining_quantities": {"about": "These are for the first supercell, and the charges that came out stable, except those whose energy is only an estimate. Each functional relaxes from the last one's structure, and stops once it's predicted to gain under 8 meV more (16 in r²SCAN, after its first step), so distances may be a few hundredths of an Å off its own minimum, or still the last one's. One k-point can split bonds that should be equal, by as much as 6% for a soft centre in a narrow gap, and so a splitting of that size doesn't show a real distortion. A guest's move off its site may be false too. Orbitals are Kohn–Sham ones at the supercell's one k-point, which misses the band edges, and count from that functional's own valence-band top with no correction for the cell's charge, so they aren't transition levels. The nearest atoms needn't all be bonded.", "host_band_edges_on_r²SCAN+rVV10's_structure_with_the_mean_potentials_aligned": {"r²SCAN+rVV10": {"valence_band_top_eV": 0.0, "conduction_band_bottom_eV": 1.12}, "HSE06": {"valence_band_top_eV": -0.2, "conduction_band_bottom_eV": 1.3}}, "host_static_permittivity_in_r²SCAN_principal_values": [6.3, 14.6, 14.6], "r²SCAN+rVV10": {"moments_and_shares": "within VASP's atomic spheres", "nearest_atoms_of_the_replaced_atom_Å": {"Se": [2.52, 2.52, 2.53, 2.53, 2.53, 2.53]}, "by_charge": {"0": {"no_atom_moved_in_this_functional": true, "nearest_atoms_Å": {"Se": [2.6, 2.6, 2.62, 2.63, 2.63, 2.63]}, "guest_off_its_site_Å": 0.06, "largest_move_of_a_host_atom_Å": 0.16, "the_cell's_moment_μB": 0, "highest_filled_orbital": {"eV": -0.18, "percent_on_the_guest": 0}, "lowest_empty_orbital": {"eV": 0.19, "percent_on_the_guest": 0}}, "-1": {"no_atom_moved_in_this_functional": true, "nearest_atoms_Å": {"Se": [2.61, 2.61, 2.61, 2.61, 2.61, 2.62]}, "guest_off_its_site_Å": 0.04, "largest_move_of_a_host_atom_Å": 0.13, "the_cell's_moment_μB": 1, "moment_on_the_guest_μB": 0.0, "highest_filled_orbital": {"eV": 0.26, "percent_on_the_guest": 0}, "lowest_empty_orbital": {"eV": 0.58, "percent_on_the_guest": 0}}, "-2": {"no_atom_moved_in_this_functional": true, "nearest_atoms_Å": {"Se": [2.6, 2.6, 2.6, 2.6, 2.6, 2.61]}, "guest_off_its_site_Å": 0.04, "largest_move_of_a_host_atom_Å": 0.12, "the_cell's_moment_μB": 2, "moment_on_the_guest_μB": 0.0, "highest_filled_orbital": {"eV": 0.67, "percent_on_the_guest": 0}, "lowest_empty_orbital": {"eV": 1.01, "percent_on_the_guest": 0}}, "-3": {"is_settled": false, "no_atom_moved_in_this_functional": true, "nearest_atoms_Å": {"Se": [2.58, 2.59, 2.6, 2.6, 2.6, 2.6]}, "guest_off_its_site_Å": 0.03, "largest_move_of_a_host_atom_Å": 0.11, "the_cell's_moment_μB": 1, "moment_on_the_guest_μB": 0.0, "highest_filled_orbital": {"eV": 1.01, "percent_on_the_guest": 0}, "lowest_empty_orbital": {"eV": 1.26, "percent_on_the_guest": 0}}}}, "HSE06": {"moments_and_shares": "Hirshfeld's and Voronoi's, in our DFT code", "nearest_atoms_of_the_replaced_atom_Å": {"Se": [2.52, 2.52, 2.52, 2.52, 2.52, 2.52]}, "by_charge": {"0": {"nearest_atoms_Å": {"Se": [2.59, 2.59, 2.62, 2.62, 2.62, 2.62]}, "guest_off_its_site_Å": 0.06, "largest_move_of_a_host_atom_Å": 0.16, "the_cell's_moment_μB": 0, "highest_filled_orbital": {"eV": -0.23, "percent_on_the_guest": 2}, "lowest_empty_orbital": {"eV": 0.52, "percent_on_the_guest": 3}}, "-1": {"nearest_atoms_Å": {"Se": [2.6, 2.6, 2.6, 2.6, 2.6, 2.61]}, "guest_off_its_site_Å": 0.04, "largest_move_of_a_host_atom_Å": 0.13, "the_cell's_moment_μB": 1, "moment_on_the_guest_μB": 0.02, "highest_filled_orbital": {"eV": 0.19, "percent_on_the_guest": 3}, "lowest_empty_orbital": {"eV": 1.03, "percent_on_the_guest": 3}}, "-2": {"no_atom_moved_in_this_functional": true, "nearest_atoms_Å": {"Se": [2.59, 2.59, 2.6, 2.6, 2.6, 2.6]}, "guest_off_its_site_Å": 0.04, "largest_move_of_a_host_atom_Å": 0.12, "the_cell's_moment_μB": 2, "moment_on_the_guest_μB": 0.04, "highest_filled_orbital": {"eV": 0.69, "percent_on_the_guest": 3}, "lowest_empty_orbital": {"eV": 1.44, "percent_on_the_guest": 3}}, "-3": {"is_settled": false, "nearest_atoms_Å": {"Se": [2.57, 2.58, 2.59, 2.59, 2.6, 2.6]}, "guest_off_its_site_Å": 0.03, "largest_move_of_a_host_atom_Å": 0.11, "the_cell's_moment_μB": 1, "moment_on_the_guest_μB": 0.02, "highest_filled_orbital": {"eV": 1.11, "percent_on_the_guest": 3}, "lowest_empty_orbital": {"eV": 1.74, "percent_on_the_guest": 2}}}}, "DD-RSH-CAM": {"moments_and_shares": "Hirshfeld's and Voronoi's, in our DFT code", "nearest_atoms_of_the_replaced_atom_Å": {"Se": [2.52, 2.52, 2.52, 2.52, 2.52, 2.52]}, "by_charge": {"+1": {"is_settled": false, "nearest_atoms_Å": {"Se": [2.6, 2.6, 2.62, 2.62, 2.63, 2.63]}, "guest_off_its_site_Å": 0.05, "largest_move_of_a_host_atom_Å": 0.15, "the_cell's_moment_μB": 1, "moment_on_the_guest_μB": 0.02, "highest_filled_orbital": {"eV": -0.32, "percent_on_the_guest": 1}, "lowest_empty_orbital": {"eV": 0.14, "percent_on_the_guest": 2}}, "0": {"nearest_atoms_Å": {"Se": [2.6, 2.6, 2.62, 2.62, 2.62, 2.63]}, "guest_off_its_site_Å": 0.06, "largest_move_of_a_host_atom_Å": 0.16, "the_cell's_moment_μB": 0, "highest_filled_orbital": {"eV": -0.2, "percent_on_the_guest": 2}, "lowest_empty_orbital": {"eV": 0.55, "percent_on_the_guest": 3}}, "-1": {"nearest_atoms_Å": {"Se": [2.6, 2.6, 2.6, 2.6, 2.61, 2.61]}, "guest_off_its_site_Å": 0.04, "largest_move_of_a_host_atom_Å": 0.13, "the_cell's_moment_μB": 1, "moment_on_the_guest_μB": 0.02, "highest_filled_orbital": {"eV": 0.21, "percent_on_the_guest": 3}, "lowest_empty_orbital": {"eV": 1.03, "percent_on_the_guest": 3}}, "-2": {"no_atom_moved_in_this_functional": true, "nearest_atoms_Å": {"Se": [2.59, 2.59, 2.6, 2.6, 2.6, 2.6]}, "guest_off_its_site_Å": 0.04, "largest_move_of_a_host_atom_Å": 0.12, "the_cell's_moment_μB": 2, "moment_on_the_guest_μB": 0.04, "highest_filled_orbital": {"eV": 0.67, "percent_on_the_guest": 3}, "lowest_empty_orbital": {"eV": 1.43, "percent_on_the_guest": 3}}, "-3": {"is_settled": false, "nearest_atoms_Å": {"Se": [2.57, 2.58, 2.59, 2.59, 2.6, 2.6]}, "guest_off_its_site_Å": 0.03, "largest_move_of_a_host_atom_Å": 0.11, "the_cell's_moment_μB": 1, "moment_on_the_guest_μB": 0.02, "highest_filled_orbital": {"eV": 1.06, "percent_on_the_guest": 3}, "lowest_empty_orbital": {"eV": 1.71, "percent_on_the_guest": 2}}}}}, "structure": {"host": {"relaxed_in": "r²SCAN+rVV10", "relaxed_by": "our DFT code", "cell": {"a": 3.3, "c": 13.151}, "sites": [["W", "2c", "1/3", "2/3", 0.25], ["Se", "4f", "1/3", "2/3", 0.6234]], "starting_structure": "a measured one from the Crystallography Open Database"}, "defect_in_r²SCAN+rVV10": {"supercell_vectors_Å": [[9.9, 0.0, 0.0], [4.95, 8.574, 0.0], [0.0, 0.0, 13.151]], "the_16_nearest_atoms_from_the_guest_by_charge_Å": {"0": [["Se", -1.73, -1.01, 1.66], ["Se", -1.73, -1.01, -1.66], ["Se", 1.71, -1.08, 1.67], ["Se", 1.71, -1.08, -1.68], ["Se", -0.07, 2.02, -1.68], ["Se", -0.07, 2.03, 1.68], ["W", 3.33, -0.13, 0.0], ["W", 1.56, 2.95, 0.0], ["W", -3.41, -0.05, 0.0], ["W", -1.73, -2.94, 0.0], ["W", -1.76, 2.96, 0.0], ["W", 1.68, -3.02, 0.0], ["Se", 3.19, 1.84, 1.62], ["Se", 3.19, 1.84, -1.62], ["Se", -3.34, 1.87, -1.65], ["Se", -3.34, 1.87, 1.65]], "-1": [["Se", -1.74, -1.01, 1.66], ["Se", -1.74, -1.01, -1.66], ["Se", -0.05, 2.0, -1.67], ["Se", -0.05, 2.01, 1.67], ["Se", 1.71, -1.05, 1.67], ["Se", 1.71, -1.05, -1.68], ["W", 3.34, -0.07, 0.0], ["W", 1.61, 2.93, 0.0], ["W", -3.4, -0.04, 0.0], ["W", -1.74, -2.94, 0.0], ["W", -1.71, 2.96, 0.0], ["W", 1.71, -2.97, 0.0], ["Se", 3.25, 1.87, 1.63], ["Se", 3.25, 1.87, -1.63], ["Se", -0.02, -3.81, 1.64], ["Se", -3.31, 1.88, 1.64]], "-2": [["Se", -1.73, -1.01, 1.66], ["Se", -1.73, -1.0, -1.66], ["Se", 1.71, -1.03, 1.67], ["Se", -0.03, 1.99, 1.68], ["Se", 1.71, -1.03, -1.68], ["Se", -0.03, 1.99, -1.68], ["W", 1.61, 2.95, 0.0], ["W", 3.37, -0.1, 0.0], ["W", -1.7, 2.93, 0.0], ["W", 1.69, -2.95, 0.0], ["W", -3.41, -0.05, 0.0], ["W", -1.74, -2.94, 0.0], ["Se", 3.23, 1.86, 1.62], ["Se", 3.23, 1.86, -1.62], ["Se", -3.31, 1.88, 1.64], ["Se", -3.31, 1.88, -1.64]], "-3, not settled": [["Se", -0.03, 1.97, 1.67], ["Se", -0.03, 1.97, -1.68], ["Se", 1.71, -1.03, 1.66], ["Se", 1.7, -1.02, -1.68], ["Se", -1.73, -1.01, 1.66], ["Se", -1.73, -1.01, -1.66], ["W", 1.64, 2.91, -0.01], ["W", 3.34, -0.04, -0.01], ["W", -1.68, 2.93, -0.01], ["W", 1.72, -2.93, 0.0], ["W", -3.4, -0.03, -0.01], ["W", -1.75, -2.94, 0.0], ["Se", 3.27, 1.89, 1.64], ["Se", 3.27, 1.89, -1.65], ["Se", -0.01, -3.8, 1.63], ["Se", -0.01, -3.8, -1.64]]}}}, "notes": {"on all the methods": ["Charges from +2 to −4 were calculated, in a supercell of 54 atoms whose images lie 9.9 Å apart. There, at one mean-value k-point, away from Γ, VASP relaxed 54 defect structures with PBEsol, and then, with r²SCAN+rVV10, the best at each charge that the defect held. A relaxation stops, often at its first step in the second functional, once it is predicted to gain under 4 meV more in the first or 8 meV in the second (16 after its first step), and that gain is counted. One that runs out of steps may have up to 50 meV left. The size correction (after Kumagai and Oba) uses a static permittivity of 6.4 to 14.6 by axis. That correction takes the crystal as uniform, and served for the search's comparisons of sites, structures and spins in PBEsol and r²SCAN+rVV10, and for relaxation energies. For the formation energies and levels it was then replaced, in each functional and supercell, by a like correction for a Gaussian charge in a stack of dielectric slabs, one for each layer, with 0.7 Å of vacuum between them and the same overall permittivities. That includes a dipole across the nearest gap between layers, whose size was matched to the far atoms' potentials. None of the tests against measurements used the slabs. Of the structures in PBEsol, 24 began from random distortions, at charges of +1, 0, −1, −2, −3 and −4. Where PBEsol left other forms near the best there, the lowest few were relaxed in r²SCAN+rVV10 too. That stage found no clearly lower state that is counted.", "This Mg has no valence electron left to give once the defect's charge is −2, so at 0 the further holes are on the host's atoms.", "Only the nearest neighbours are listed, so longer bonds may be left out.", "Every value leaves out spin–orbit coupling, which in r²SCAN+rVV10 narrows the host's gap by 0.08 eV (7%).", "The host was relaxed with its symmetry kept. On a coarser k-mesh that both codes took, VASP's gap with the supercell's PAW files differs from our DFT code's in HSE06 by +0.019 eV (+1.3%), and in DD-RSH-CAM by +0.040 eV (+2.7%).", "DD-RSH-CAM's share of exact exchange comes from the electronic permittivity in r²SCAN, and wasn't made self-consistent. Fitted to the screening in the random-phase approximation on r²SCAN's bands, its inverse range is 1.36 Å⁻¹.", "The search can still miss a lower structure. In 91 settled defects of a random sample, twelve further random starting structures at each charge that they held lowered the least energy at some Fermi level by over 0.1 eV in 11, in r²SCAN's first supercell. The median of those falls was 0.4 eV (17% of the gap), and the largest 1.9 eV. Counting unstable charges too, 27 of 424 states fell by over 0.1 eV. This record's values include no such further random structures.", "To scale any error here, 0.1 eV is 6.7% of this crystal's gap in HSE06. The tests and other runs of ours that the methods' notes cite mostly used earlier builds of the programs."], "on r²SCAN+rVV10": ["Aligned by the mean electrostatic potential, HSE06's valence-band top lies 0.20 eV below r²SCAN+rVV10's, and its conduction-band bottom 0.18 eV above r²SCAN+rVV10's, whose gap is 1.12 eV with the supercell's settings. Unless it is said below, a deep level stays put while those edges move, so its depth changes by that edge's shift.", "With r²SCAN+rVV10, VASP also relaxed the states that are stable or nearly so in a larger supercell, of 114 atoms whose images lie 14.4 Å apart, and corrected them likewise. That changed their energies by −0.04 eV at +1, +0.01 eV at 0, −0.12 eV at −1, −0.09 eV at −2, −0.17 eV at −3 and −0.30 eV at −4. In that cell they and the perfect crystal were last relaxed with four k-points in place of one, which by itself changed their energies by up to 0.03 eV, except that a state with a trapped or a widely spread carrier kept one, and takes that change from a state without it. The results include those changes, while the structures and the relaxation that follows a capture are the first cell's. Any other charge takes the change of the nearest one that was repeated. Counting from the valence-band top, the first cell alone gave (0/−1) at 0.49 eV; (−1/−2) at 0.95 eV; (−2/−3) at 1.44 eV. Not all of that is settled. A still larger cell might move (0/−1) and the formation energy by up to as much again, either way.", "No positive state was found to be stable in the gap (though the crossing (+1/0) lies only 0.15 eV inside the valence band).", "At a charge of −2, with two unpaired electrons and 70% of the atoms' spin on four W, it has 6 Se at 2.60 Å, where W had 6 Se at 2.53 Å. At a charge of −1, with one unpaired electron and 71% of the atoms' spin on three W, it has 6 Se at 2.61 Å, where W had 6 Se at 2.53 Å. At a charge of −3, with one unpaired electron and 65% of the atoms' spin on three W, it has 6 Se at 2.60 Å, where W had 6 Se at 2.53 Å. At a charge of 0, it has 6 Se at 2.60 to 2.63 Å, where W had 6 Se at 2.53 Å.", "At a charge of −2 the defect can capture a hole from the valence-band top, which frees 0.98 eV. The atoms then move, by 1.3 amu^½ Å in mass-weighted distance, and give 0.04 eV to phonons, so the emission peaks at 0.93 eV. They relax too little within the cell for the phonons' energy to be told from noise, but by a classical estimate the band is 0.11 eV wide at half its height at 300 K. As it came, that energy is 16 meV, for a Huang–Rhys factor of 2.8, which is only for information. The two states' parabolas cross 5.0 eV up, which is the classical barrier to capture without light. Any error in HSE06's gap passes into these energies. With so little relaxation the barrier can't be told from noise either. In our tests of an earlier version of this method in GaN, emission peaks were 0.15 to 0.9 eV too low, or 4 to 26% of its gap. This capture's relaxation rests on one k-point in the first supercell, and has no usable check on more. ", "Each layer's mean position in its plane was held, since in a supercell one defect can make whole layers slide, as it couldn't in a large crystal. The spin isn't settled, since in the first supercell, with two unpaired electrons the charge of 0 lies only about 0.06 eV higher than with none; and with three unpaired electrons the charge of −1 lies only about 0.07 eV higher than with one; and with no unpaired electrons the charge of −2 lies only about 0.03 eV higher than with two.", "At a charge of −3 the last electron lies on the host, is repelled by the defect, and is bound by less than the conduction-band bottom moves from r²SCAN to HSE06, so that charge isn't counted. Whether a charge more negative than −2 is stable isn't known, since that turns on an energy that this method can't give.", "These numbers aren't settled, and are only for information. With the Fermi level at the valence-band top, the formation energy came out at 6.25 eV at a charge of −3 and 8.01 eV at −4. Counted from the valence-band top, the runs put the level (−2/−3) at 1.35 eV.", "At a charge of +2 and +1, where it isn't stable, the last carriers may be the band's own, which only so small a cell holds near the defect.", "The chemical potentials rest on energies at 0 K in r²SCAN+rVV10, by our DFT code, of the elements, the host and any competing phases, each relaxed within its symmetry and searched for lower magnetic states in small cells. Those phases were picked from lists of known and predicted crystals by earlier calculations and learned potentials' estimates, so one may have been missed. Unmeasured cells that seem to be only the host with a little of the guest weren't counted.", "The formation energy depends only on the difference between the two chemical potentials, and other pairs may give the same."], "on HSE06": ["Our DFT code then relaxed the perfect cell and ten of the defect's structures in HSE06, on the same lattice but without dispersion forces. The perfect cell's atoms moved by up to 0.01 Å, which gained 0.03 eV, and the defect's structures were given the same moves beforehand. The valence-band top and the gap of 1.51 eV are HSE06's by our DFT code for the crystal's own cell, whose atoms were relaxed likewise, but on a k-mesh and with its symmetry kept. That widened the gap by 0.01 eV.", "A charge of −3 isn't counted, since in r²SCAN the last carrier at −3 lies on the host, and is repelled by the defect.", "At each structure's end our DFT code searched for a lower electronic state, with the net spin free. The atoms were held in that search, so it can miss a state that is lower only once they have moved. At a charge of +2 it found a state 0.06 eV lower, with a net moment of 0.0 μB, which isn't counted, since a carrier is in a band or a wide orbital there, which gains too much by exchange with itself in so small a cell.", "With r²SCAN+rVV10, VASP also relaxed the states that are stable or nearly so in a larger supercell, of 114 atoms whose images lie 14.4 Å apart, and corrected them likewise. That changed their energies by −0.04 eV at +1, +0.01 eV at 0, −0.12 eV at −1, −0.09 eV at −2, −0.17 eV at −3 and −0.30 eV at −4. In that cell they and the perfect crystal were last relaxed with four k-points in place of one, which by itself changed their energies by up to 0.03 eV, except that a state with a trapped or a widely spread carrier kept one, and takes that change from a state without it. HSE06 wasn't run in that cell, and its energies at those charges are given the same changes. A still larger cell might move a level by up to as much again, either way. Any other charge takes the change of the nearest one that was repeated.", "As the Fermi level rises through the gap, the defect's charge seems to go from 0 to −1, then −2, then −3. (0/−1) lies 0.27 eV above the valence-band top and 1.24 eV below the conduction-band bottom. (−1/−2) lies 0.95 eV above the valence-band top and 0.57 eV below the conduction-band bottom. (−2/−3) isn't settled, and came out 1.31 eV above the valence-band top and 0.20 eV below the conduction-band bottom. No positive state was found to be stable in the gap (though the crossing (+1/0) lies only 0.02 eV inside the valence band).", "Counting from the valence-band top, the study from r²SCAN+rVV10's energies, in HSE06's gap of 1.50 eV on r²SCAN's structure, has (0/−1) at 0.36 eV; (−1/−2) at 0.98 eV; (−2/−3) at 1.35 eV. Not all of that study's levels are settled.", "At a charge of −2, with two unpaired electrons and 60% of the atoms' spin on four W, it has 6 Se at 2.60 Å, where W had 6 Se at 2.52 Å. At a charge of −1, with one unpaired electron and 84% of the atoms' spin on six W, it has 6 Se at 2.60 Å, where W had 6 Se at 2.52 Å. At a charge of −3, with one unpaired electron and 53% of the atoms' spin on two W, it has 6 Se at 2.57 to 2.60 Å, where W had 6 Se at 2.52 Å. At a charge of 0, it has 6 Se at 2.59 to 2.62 Å, where W had 6 Se at 2.52 Å.", "The defect's own relaxation in HSE06 gained 0.01 eV at +2, 0.01 eV at +1, 0.01 eV at 0, 0.01 eV at −1, 0.00 eV at −2, 0.01 eV at −3 and 0.01 eV at −4.", "At a charge of −2 the defect can capture a hole from the valence-band top, which frees 0.95 eV. The atoms then move, by 1.1 amu^½ Å in mass-weighted distance, and give 0.03 eV to phonons, so the emission peaks at 0.92 eV. They relax too little within the cell for the phonons' energy to be told from noise, but by a classical estimate the band is 0.09 eV wide at half its height at 300 K. As it came, that energy is 21 meV, for a Huang–Rhys factor of 1.4, which is only for information. The two states' parabolas cross 7.0 eV up, which is the classical barrier to capture without light. Any error in HSE06's gap passes into these energies. With so little relaxation the barrier can't be told from noise either. This hybrid's light, as it's calculated here, wasn't checked against measurement. This capture's relaxation rests on one k-point in the first supercell, and has no usable check on more. ", "Each layer's mean position in its plane was held, since in a supercell one defect can make whole layers slide, as it couldn't in a large crystal. That near the conduction-band bottom, and at so high a charge, (−2/−3) may not lie in the gap at all, given the error of the correction for the cell's size."], "on DD-RSH-CAM": ["Our DFT code then relaxed the perfect cell and ten of the defect's structures in DD-RSH-CAM, on the same lattice but without dispersion forces. The perfect cell's atoms moved by up to 0.01 Å, which gained 0.02 eV, and the defect's structures were given the same moves beforehand. The valence-band top and the gap of 1.51 eV are DD-RSH-CAM's by our DFT code for the crystal's own cell, whose atoms were relaxed likewise, but on a k-mesh and with its symmetry kept. That widened the gap by 0.01 eV. DD-RSH-CAM's share of exact exchange falls from 100% at short range to 8% at long range, which is the inverse of the crystal's electronic permittivity, and is half way between at 0.4 Å. Where a band edge is made of d levels whose shell isn't full, DD-RSH-CAM's gap can be far too wide: by 1 to 3 eV in the monoxides from MnO to NiO (Liu et al., 2020, J. Phys.: Condens. Matter 32, 015502). In our tests it is 0.7 eV too wide in TiO₂, whose shell is empty, and in LiCoO₂, whose cobalt has no moment, it is 6.5 eV where HSE06 gives 4.2.", "A charge of −3 isn't counted, since in r²SCAN the last carrier at −3 lies on the host, and is repelled by the defect.", "A charge of +1 isn't counted, since its last carriers are probably the band's own, which only so small a cell holds near the defect.", "A carrier is widely spread in the hybrid. In so small a cell such a hole's exchange with itself and the size correction tend to make its level too deep, and it may really be shallow. The levels beside a charge of +1 aren't settled.", "At each structure's end our DFT code searched for a lower electronic state, with the net spin free. The atoms were held in that search, so it can miss a state that is lower only once they have moved. For the states that count it found none more than 0.03 eV lower.", "With r²SCAN+rVV10, VASP also relaxed the states that are stable or nearly so in a larger supercell, of 114 atoms whose images lie 14.4 Å apart, and corrected them likewise. That changed their energies by −0.04 eV at +1, +0.01 eV at 0, −0.12 eV at −1, −0.09 eV at −2, −0.17 eV at −3 and −0.30 eV at −4. In that cell they and the perfect crystal were last relaxed with four k-points in place of one, which by itself changed their energies by up to 0.03 eV, except that a state with a trapped or a widely spread carrier kept one, and takes that change from a state without it. DD-RSH-CAM wasn't run in that cell, and its energies at those charges are given the same changes. A still larger cell might move a level by up to as much again, either way. Any other charge takes the change of the nearest one that was repeated.", "As the Fermi level rises through the gap, the defect's charge seems to go from +1 to 0, then −1, then −2, then −3. (+1/0) isn't settled, and came out 0.02 eV above the valence-band top and 1.49 eV below the conduction-band bottom. (0/−1) lies 0.31 eV above the valence-band top and 1.20 eV below the conduction-band bottom. (−1/−2) lies 0.96 eV above the valence-band top and 0.55 eV below the conduction-band bottom. (−2/−3) isn't settled, and came out 1.34 eV above the valence-band top and 0.17 eV below the conduction-band bottom.", "Counting from the valence-band top, the study from r²SCAN+rVV10's energies, in HSE06's gap of 1.5 eV, has (0/−1) at 0.36 eV; (−1/−2) at 0.98 eV; (−2/−3) at 1.35 eV. That puts (0/−1) 1.14 eV, (−1/−2) 0.52 eV and (−2/−3) 0.15 eV below HSE06's conduction-band bottom. Not all of that study's levels are settled.", "At a charge of −2, with two unpaired electrons and 61% of the atoms' spin on four W, it has 6 Se at 2.60 Å, where W had 6 Se at 2.52 Å. At a charge of −1, with one unpaired electron and 84% of the atoms' spin on six W, it has 6 Se at 2.60 Å, where W had 6 Se at 2.52 Å. At a charge of −3, with one unpaired electron and 51% of the atoms' spin on two W, it has 6 Se at 2.57 to 2.60 Å, where W had 6 Se at 2.52 Å. At a charge of 0, it has 6 Se at 2.60 to 2.63 Å, where W had 6 Se at 2.52 Å. At a charge of +1, with one unpaired electron and 47% of the atoms' spin on three W, it has 6 Se at 2.60 to 2.63 Å, where W had 6 Se at 2.52 Å.", "The defect's own relaxation in DD-RSH-CAM gained 0.01 eV at +2, 0.01 eV at +1, 0.01 eV at 0, 0.01 eV at −1, 0.00 eV at −2, 0.01 eV at −3 and 0.00 eV at −4. At a charge of +1 a carrier has a wide orbital, which in so small a cell gains up to 0.15 eV too much by exchange with itself, so it may be bound that much less.", "At a charge of −2 the defect can capture a hole from the valence-band top, which frees 0.96 eV. The atoms then move, by 1.1 amu^½ Å in mass-weighted distance, and give 0.03 eV to phonons, so the emission peaks at 0.93 eV. They relax too little within the cell for the phonons' energy to be told from noise, but by a classical estimate the band is 0.09 eV wide at half its height at 300 K. As it came, that energy is 19 meV, for a Huang–Rhys factor of 1.5, which is only for information. The two states' parabolas cross 7.4 eV up, which is the classical barrier to capture without light. Any error in DD-RSH-CAM's gap passes into these energies. With so little relaxation the barrier can't be told from noise either. This hybrid's light, as it's calculated here, wasn't checked against measurement. This capture's relaxation rests on one k-point in the first supercell, and has no usable check on more. ", "Each layer's mean position in its plane was held, since in a supercell one defect can make whole layers slide, as it couldn't in a large crystal. That near the conduction-band bottom, and at so high a charge, (−2/−3) may not lie in the gap at all, given the error of the correction for the cell's size."]}, "run_times": ["HSE06 single point, with a search for lower states, in our DFT code, 2 runs (54 atoms): 357 to 1,507 s each on 8 vCPUs (AMD EPYC, Intel Xeon).", "HSE06 relaxation, with a search for lower states, in our DFT code, 11 runs (54 atoms): 189 to 3,296 s each on 8 vCPUs (AMD EPYC).", "HSE06 band edges of the host in our DFT code (6 atoms): 7 s on 16 vCPUs (AMD EPYC).", "HSE06 relaxation of the host's own cell in our DFT code (6 atoms): 26 s on 8 vCPUs (Intel Xeon).", "HSE06 band edges of the host in our DFT code (6 atoms): 41 s on 8 vCPUs (Intel Xeon).", "DD-RSH-CAM single point, with a search for lower states, in our DFT code, 2 runs (54 atoms): 398 to 1,627 s each on 8 vCPUs (AMD EPYC, Intel Xeon).", "DD-RSH-CAM relaxation, with a search for lower states, in our DFT code, 11 runs (54 atoms): 185 to 3,388 s each on 8 vCPUs (AMD EPYC, Intel Xeon).", "DD-RSH-CAM band edges of the host in our DFT code (6 atoms): 7 s on 16 vCPUs (AMD EPYC).", "DD-RSH-CAM relaxation of the host's own cell in our DFT code (6 atoms): 17 s on 8 vCPUs (Intel Xeon).", "DD-RSH-CAM band edges of the host in our DFT code (6 atoms): 17 s on 8 vCPUs (AMD EPYC).", "HSE06 single point of a reference in our DFT code, 2 runs (1 to 2 atoms): 14 to 37 s each on 8 vCPUs (AMD EPYC, Intel Xeon).", "r²SCAN+rVV10 single point, with a search for lower states, in our DFT code, 5 runs (54 atoms): 93 to 259 s each on 8 vCPUs (AMD EPYC).", "r²SCAN+rVV10 single point of a reference in our DFT code, 2 runs (1 to 2 atoms): 3 to 5 s each on 8 vCPUs (AMD EPYC, Intel Xeon).", "G₀W₀ of the host in our DFT code (6 atoms): 12 s on 16 vCPUs (AMD EPYC).", "G₀W₀ of a doped supercell in our DFT code (54 atoms): 77 s on 16 vCPUs (AMD EPYC)."]}